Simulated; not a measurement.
{"formula": "Na3AgO2", "space_group": "Ibam", "property": "infrared spectrum", "method": {"name": "r²SCAN, from the harmonic vibrations at Γ and the Born charges", "program": "dft", "known_error": "In our tests of r²SCAN on 200 measured infrared and Raman lines of 41 crystals, half of the frequencies were within 1.6% and nine in ten within 7%, soft ones worst, but no intensity was compared with a measurement."}, "notes": ["By symmetry, the optical modes are 3Ag + 5B1g + 3B2g + 4B3g, seen in Raman spectra alone; 4B1u + 5B2u + 6B3u, seen in infrared spectra alone; and 3Au, seen in neither.", "Only a few kinds of bond are examined in naming a mode's motion, so it may also stretch others.", "The lines are at their harmonic, transverse frequencies. Stability away from Γ wasn't calculated. Intensities are areas, averaged over directions and for a mole of the formula as it's written. A relative one has the largest as 100, and is null where symmetry forbids the line. Brackets give the direction of the field that is absorbed. Only the main shares of the kinetic energy are given.", "The remaining notes are on the crystal's structure and ground state.", "r²SCAN puts Cu's and Ag's filled d levels too high, so such a compound's gap is typically 0.8 to 1.5 eV too narrow, and can close."], "caution": "The crystal's structure or ground state is in some doubt; see the notes after the results.", "values": {"infrared_active_lines": 15, "strongest_line_cm-1": 296, "its_intensity_km_per_mol": 450, "total_intensity_km_per_mol": 1704, "highest_polar_longitudinal_frequency_cm-1": 548, "lines": [{"frequency_cm-1": 100, "symmetry": "B3u (∥ a)", "relative_intensity": 0, "raman_active": false, "kinetic_energy": "Ag 81%", "motion": "shifts AgO₂ groups"}, {"frequency_cm-1": 106, "symmetry": "B2u (∥ b)", "relative_intensity": 0, "raman_active": false, "kinetic_energy": "Ag 92%", "motion": "shifts AgO₂ groups"}, {"frequency_cm-1": 121, "symmetry": "Au", "relative_intensity": null, "raman_active": false, "kinetic_energy": "Ag 92%", "motion": "shifts AgO₂ groups"}, {"frequency_cm-1": 125, "symmetry": "B1u (∥ c)", "relative_intensity": 0, "raman_active": false, "kinetic_energy": "Ag 47%, Na 43%"}, {"frequency_cm-1": 137, "symmetry": "B1u (∥ c)", "relative_intensity": 0, "raman_active": false, "kinetic_energy": "Na 99%"}, {"frequency_cm-1": 141, "symmetry": "B3u (∥ a)", "relative_intensity": 2, "raman_active": false, "kinetic_energy": "Na 59%, Ag 34%"}, {"frequency_cm-1": 149, "symmetry": "B3g", "relative_intensity": null, "raman_active": true, "kinetic_energy": "Na 100%"}, {"frequency_cm-1": 149, "symmetry": "B1u (∥ c)", "relative_intensity": 0, "raman_active": false, "kinetic_energy": "Na 100%"}, {"frequency_cm-1": 155, "symmetry": "B2g", "relative_intensity": null, "raman_active": true, "kinetic_energy": "Na 100%"}, {"frequency_cm-1": 175, "symmetry": "B2u (∥ b)", "relative_intensity": 8, "raman_active": false, "kinetic_energy": "Na 55%, Ag 38%"}, {"frequency_cm-1": 182, "symmetry": "B3g", "relative_intensity": null, "raman_active": true, "kinetic_energy": "Na 99%"}, {"frequency_cm-1": 201, "symmetry": "B3u (∥ a)", "relative_intensity": 7, "raman_active": false, "kinetic_energy": "Na 77%, Ag 15%"}, {"frequency_cm-1": 206, "symmetry": "Ag", "relative_intensity": null, "raman_active": true, "kinetic_energy": "Na 98%"}, {"frequency_cm-1": 214, "symmetry": "Au", "relative_intensity": null, "raman_active": false, "kinetic_energy": "Na 87%"}, {"frequency_cm-1": 230, "symmetry": "B2g", "relative_intensity": null, "raman_active": true, "kinetic_energy": "Na 100%"}, {"frequency_cm-1": 232, "symmetry": "B1g", "relative_intensity": null, "raman_active": true, "kinetic_energy": "Na 88%"}, {"frequency_cm-1": 238, "symmetry": "B3g", "relative_intensity": null, "raman_active": true, "kinetic_energy": "O 60%, Na 40%", "motion": "turns AgO₂ groups"}, {"frequency_cm-1": 255, "symmetry": "B1g", "relative_intensity": null, "raman_active": true, "kinetic_energy": "Na 83%, O 17%"}, {"frequency_cm-1": 273, "symmetry": "B3u (∥ a)", "relative_intensity": 24, "raman_active": false, "kinetic_energy": "Na 76%, O 21%"}, {"frequency_cm-1": 273, "symmetry": "B2u (∥ b)", "relative_intensity": 0, "raman_active": false, "kinetic_energy": "Na 85%"}, {"frequency_cm-1": 277, "symmetry": "B1g", "relative_intensity": null, "raman_active": true, "kinetic_energy": "Na 50%, O 50%"}, {"frequency_cm-1": 293, "symmetry": "B3g", "relative_intensity": null, "raman_active": true, "kinetic_energy": "Na 62%, O 38%"}, {"frequency_cm-1": 296, "symmetry": "B1u (∥ c)", "relative_intensity": 100, "raman_active": false, "kinetic_energy": "O 74%, Na 25%", "motion": "bends AgO₂ groups"}, {"frequency_cm-1": 297, "symmetry": "B3u (∥ a)", "relative_intensity": 27, "raman_active": false, "kinetic_energy": "O 61%, Na 39%"}, {"frequency_cm-1": 299, "symmetry": "Au", "relative_intensity": null, "raman_active": false, "kinetic_energy": "O 93%", "motion": "bends AgO₂ groups"}, {"frequency_cm-1": 301, "symmetry": "B1g", "relative_intensity": null, "raman_active": true, "kinetic_energy": "Na 78%, O 22%"}, {"frequency_cm-1": 302, "symmetry": "B2g", "relative_intensity": null, "raman_active": true, "kinetic_energy": "O 100%", "motion": "turns AgO₂ groups"}, {"frequency_cm-1": 304, "symmetry": "Ag", "relative_intensity": null, "raman_active": true, "kinetic_energy": "O 98%", "motion": "turns AgO₂ groups"}, {"frequency_cm-1": 304, "symmetry": "B2u (∥ b)", "relative_intensity": 64, "raman_active": false, "kinetic_energy": "O 77%, Na 23%", "motion": "bends AgO₂ groups"}, {"frequency_cm-1": 423, "symmetry": "B1g", "relative_intensity": null, "raman_active": true, "kinetic_energy": "O 99%", "motion": "stretches Ag–O symmetrically"}, {"frequency_cm-1": 474, "symmetry": "Ag", "relative_intensity": null, "raman_active": true, "kinetic_energy": "O 100%", "motion": "stretches Ag–O symmetrically"}, {"frequency_cm-1": 478, "symmetry": "B3u (∥ a)", "relative_intensity": 79, "raman_active": false, "kinetic_energy": "O 83%, Ag 15%", "motion": "stretches Ag–O antisymmetrically"}, {"frequency_cm-1": 484, "symmetry": "B2u (∥ b)", "relative_intensity": 68, "raman_active": false, "kinetic_energy": "O 85%", "motion": "stretches Ag–O antisymmetrically"}]}, "structure": {"cell": {"a": 5.432, "b": 10.843, "c": 5.882}, "sites": [["Na", "4a", 0, 0, 0.25], ["Na", "8g", 0, 0.2604, 0.25], ["Ag", "4d", 0.5, 0, 0], ["O", "8j", 0.2258, 0.1353, 0]], "relaxed_in": "r²SCAN", "starting_structure": "a measured one from the Crystallography Open Database"}, "ground_state": {"method": "r²SCAN", "program": "dft", "energy_above_hull_meV_per_atom": 0, "magnetic_order": "none"}, "notes_on_the_results": {"notes": ["The Born charges, as means over directions and each element's atoms, are 1.01 for Na, 0.62 for Ag and −1.82 for O. A line's dipole needn't follow from the mean Born charges, since their principal values run from 0.68 to 1.29 for Na, from −0.18 to 1.59 for Ag and from −2.40 to −1.41 for O.", "The remaining notes are on the crystal's structure and ground state.", "Learned potentials relaxed some other structures of this formula and put them higher, and DFT didn't calculate them, so one may still be lower."]}, "run_times": {"this_property": ["r²SCAN DFPT Γ-point phonons, permittivity and Born charges with their ground state (12 atoms, 96 k-points, further k-points of its own for the field's response): 38 s on 16 vCPUs (AMD EPYC)."]}}